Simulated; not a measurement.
{"formula": "Cu2Zn0.25Fe0.75GeSe4", "space_group": "I-42m", "property": "random alloy", "of": {"alloy": "Cu2Zn1-xFexGeSe4", "x": 0.75}, "method": {"name": "r²SCAN on a special quasirandom cell of 128 atoms, at 0 K and without the entropy of mixing; the gap is HSE06's without spin–orbit coupling, from that cell's highest filled level to its lowest empty one", "program": "The DFT code, and icet 4.0 for the arrangement", "known_error": "We have no test on such alloys, and in our tests on seven alloys with a gap and no moments, whose interaction parameters were between 0 and 0.25 eV, those lay 0.03 eV from measured or fitted values on average, usually above."}, "notes": ["In our tests two codes' mixing energies differed by up to 1.3 meV per atom, which here would be 0.06 eV in the interaction parameter.", "Without a U, r²SCAN's gap in a compound with moments on an open d shell can be several times too narrow, or missing.", "r²SCAN can choose the wrong magnetic order for an end member, or give one to a crystal that really has none.", "The cell holds only 4 Zn atoms, so it is a rough stand-in for a random alloy.", "The distances are means over each shared site's 4 nearest atoms."], "values": {"band_gap_eV": null, "mixing_energy_meV_per_atom": -0.3, "interaction_parameter_eV_per_shared_site": -0.011, "formation_energy_eV_per_atom": -0.354, "net_spin_moment_μB_per_atom": null, "mean_sizes_of_spin_moments_in_atomic_spheres_μB": {"Fe": 3.27}, "density_g_per_cm3": 5.5, "volume_Å3_per_atom": 21.65, "volume_above_vegards_law_percent": -0.1, "mean_nearest_neighbour_distances_Å": {"Zn–Se": 2.47, "Fe–Se": 2.44}}, "structure": {"cell": {"a": 5.596, "c": 11.062}, "sites": [["Cu", "4d", 0, 0.5, 0.25], [{"Zn": 0.25, "Fe": 0.75}, "2a", 0, 0, 0], ["Ge", "2b", 0, 0, 0.5], ["Se", "8i", 0.2477, 0.2477, 0.3719]], "relaxed_in": "r²SCAN", "starting_structure": "one between the relaxed Cu2ZnGeSe4 and Cu2FeGeSe4, both begun in the structure of Cu2ZnGeSe4, which is a calculated one from the Materials Project"}, "ground_state": {"method": "r²SCAN", "program": "dft", "energy_above_hull_meV_per_atom": 12}, "notes_on_the_results": {"notes": ["Its gap in HSE06 has no value. The magnetic cell is over our size limit for HSE06, of about 1370 valence electrons.", "Among measured and predicted phases the hull is of Cu5Ge2Se7 (C2), CuFe2Se3 (C2/m), GeSe2 (P2_1/c), ZnSe (F-43m) and Ge, and lies 12 meV per atom below the end members in this structure, from which the mixing energy is taken.", "The cell's spins were started in the antiferromagnetic order that was found for Cu2FeGeSe4. No other start was tried, so a lower state may exist, and a real alloy's spins may be disordered. The mixing energy is taken from each end member's own lowest state, which for Cu2ZnGeSe4 has no moments.", "The cell's net moment of 0.06 μB per atom doesn't count as a value, since it depends on how this one arrangement shares the atoms between the two directions of spin.", "The structure is the supercell's average, in Cu2ZnGeSe4's symmetry, and the atoms lie up to 0.03 Å from its sites. A learned potential took the relaxation's first steps, and DFT finished it.", "The formation energy is relative to fcc Cu, ferromagnetic bcc Fe, hcp Zn, diamond Ge and trigonal Se."]}, "run_times": {"this_property": ["r²SCAN single point, 5 runs (8 atoms): from 7 s (200 k-points, light settings) to 16 s (200 k-points, spin-polarised, light settings) on 4 vCPUs, summing to 62 s.", "r²SCAN relaxation (8 atoms, 245 k-points, 4 steps): 13 s on 4 vCPUs (AMD EPYC).", "r²SCAN single point with band energies, 3 runs (8 atoms, 245 k-points): from 11 s (bands at 3 k-points) to 26 s (bands at 114 k-points) on 4 vCPUs (AMD EPYC), summing to 50 s.", "The learned potential PET-OMat, first guess at the structure, which DFT may not use (8 atoms): 8 s on 4 vCPUs (AMD EPYC).", "r²SCAN single point, 6 runs: from 12 s (8 atoms, 200 k-points, light settings) to 48 s (8 atoms, 600 k-points, spin-polarised) on 4 vCPUs (AMD EPYC), summing to 2.6 min.", "r²SCAN single point, 4 runs (16 atoms, spin-polarised): from 21 s (128 k-points, light settings) to 51 s (300 k-points) on 16 vCPUs (AMD EPYC), summing to 2.5 min.", "r²SCAN single point (128 atoms, 48 k-points, spin-polarised): 24 min on 32 vCPUs (Intel Xeon).", "r²SCAN relaxation (8 atoms, 245 k-points, spin-polarised, 5 steps): 13 s on 16 vCPUs (AMD EPYC).", "r²SCAN relaxation (128 atoms, 3×3×3 k-mesh, spin-polarised, 4 steps): 8.6 min on 32 vCPUs (AMD EPYC).", "r²SCAN single point with band energies, 2 runs (16 atoms, 300 k-points, spin-polarised): 80 s (bands at 58 k-points) and 1.7 min (bands at 142 k-points) on 16 vCPUs (AMD EPYC).", "r²SCAN single point with band energies, 2 runs (128 atoms, 48 k-points, spin-polarised): 20 min (bands at 17 k-points) and 46 min (bands at 48 k-points) on 32 vCPUs.", "The learned potential PET-OMat, relaxations of the shaken end members, with the choice of their supercell (128 atoms): 38 s on 4 vCPUs (Intel Xeon).", "icet and the learned potential PET-OMat, search for a special quasirandom structure, and its relaxation to start DFT from (128 atoms): 25 s on 4 vCPUs (AMD EPYC).", "Together these used 55 vCPU-hours.", "Its runs, timed or not, include those on its pure end members."]}}